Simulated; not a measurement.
{"material": "ScCo₂ on 6H-SiC(0001)", "family": "contacts to silicon carbide", "design": {"semiconductor": "6H-SiC", "face": "(0001)", "contact": "ScCo2"}, "name": "ScCo₂ on 6H-SiC(0001)", "semiconductor": "6H-SiC", "semiconductor_face": "(0001)", "contact": "ScCo2", "contact_structure": "relaxed from COD 1524430", "contact_space_group": "Fd-3m", "spin": "collinear, started from parallel moments", "terminating_element": null, "segregated_element": null, "method": "Periodic cells of alternating semiconductor and contact, each with two interfaces and its own orientation of the contact, which takes the strain. The learned potential PET-MAD chose each cell's endings and arrangement. Our DFT code then relaxed all but the semiconductor's middle in r²SCAN (PAW, 480 eV). A barrier joins r²SCAN's Fermi level to the bulk's HSE06 band edges through the electrostatic potential in that middle, with spin–orbit coupling in the valence edge. It is the named face's, and the interface energy is the mean of that face's and the opposite one's. The interface energy is against the bulk semiconductor and the strained contact, whose strain energy is r²SCAN's, at the chemical potentials given, which are in the middle of any range that is left free, and against the pure element for any added atoms. What any stress in that crystal adds to their difference is taken out. The comparison with measurements doesn't test that strain energy. The interface energy with no reservoir has each cell at the potentials that favour it least, of those that the two crystals allow. A relaxation has settled once its forces are under 0.12 eV/Å and the next step promises under 0.03 eV, or once they are under 0.35 eV/Å and two steps have gained under 0.03 eV.", "check_against_measurements": {"summary": "This method failed its comparison with measurements on such contacts. Against 8 published barriers of cleanly laid or reacted contacts on bare 6H-SiC, it was 0.39 eV off (root mean square), and 0.18 eV too high on average. Seven more, on oxygen-covered 3C-SiC, were 0.71 eV too low. Over all 15, the difference between two contacts was 0.51 eV off, which is worse than the 0.41 eV of predicting none, and had the right sign in only 12 of 23 pairs that differ by 0.2 eV or more. Most compounds, and interface energies, are unchecked. The calculated gaps are 0.11 to 0.14 eV under the measured ones in Hara's thesis (Kyoto University). So these values are this method's, and aren't known to be a real contact's.", "properties": {}}, "notes": ["on this polar face the barrier is rough, as the potential's slope in the semiconductor's middle is followed in a straight line to the face", "every interface is clean and at 0 K; the search lets the outer 3 to 4 Å of each crystal mix, which for a reactive metal can take up most or all of the contact, as that may be only 11 Å thick", "the search is short and can miss the lowest arrangement, and the barriers have no image lowering or band bending", "the k-mesh is shifted to leave out the zone's centre, so states at a band's very edge aren't sampled; a negative barrier means that the Fermi level lies in the band, and its size is rough", "VASP supplied the band edges' small steps from the k-mesh to the true extrema, and the spin–orbit shift", "the search could add or remove outer atoms, so the element that meets the contact needn't be the one that usually ends this face"], "caution": "Some of these results are doubtful; see the notes after them.", "electron_barrier_eV": 1.36, "hole_barrier_eV": 1.55, "hse06_band_gap_eV": 2.91, "interface_energy_J_per_m2": 1.35, "interface_energy_with_no_reservoir_J_per_m2": 1.8, "values_are": "means over the cells", "cells_without_a_result": 0, "barrier_standard_error_eV": 0.32, "barrier_standard_error_is": "from these cells' scatter", "chemical_potentials_against_the_elements_eV": {"Si": -0.36, "C": -0.36, "Sc": -0.46, "Co": -0.23}, "cells": [{"contact_face": "(111)", "contact_strains_percent": [-3.6, -3.6], "area_angstrom2": 57.4, "formula": "C56Co45Sc24Si63", "electron_barrier_eV": 1.67, "hole_barrier_eV": 1.24, "interface_energy_J_per_m2": 1.48, "rough_electron_barrier_at_the_opposite_face_eV": 1.12, "k_mesh": [4, 4, 1], "largest_force_eV_per_angstrom": 0.1, "relaxation_settled": true, "thickest_mixed_layer_angstrom": 0.3, "contact_atoms": 69, "contact_atoms_over_3.6_angstrom_from_the_semiconductors": 48, "structure_from_the_learned_potential": {"lattice_angstrom": [[-1.538, 7.993, 0.0], [-6.153, -5.329, 0.0], [-2.207, -5.113, 37.795]], "species": ["Sc", "Sc", "Sc", "Co", "Co", "Co", "Sc", "Sc", "Sc", "Si", "Co", "Co", "Co", "Co", "Co", "Co", "Si", "Si", "Si", "Si", "Si", "Si", "Si", "C", "C", "C", "C", "C", "C", "C", "Si", "Si", "Si", "Si", "Si", "Si", "Si", "C", "C", "C", "C", "C", "C", "C", "Si", "Si", "Si", "Si", "Si", "Si", "Si", "C", "C", "C", "C", "C", "C", "C", "Si", "Si", "Si", "Si", "Si", "Si", "Si", "C", "C", "C", "C", "C", "C", "C", "Si", "Si", "Si", "Si", "Si", "Si", "Si", "C", "C", "C", "C", "C", "C", "C", "Si", "Si", "Si", "Si", "Si", "Si", "Si", "C", "C", "C", "C", "C", "C", "C", "Si", "Si", "Si", "Si", "Si", "Si", "Si", "C", "C", "C", "C", "C", "C", "C", "Si", "Si", "Si", "Si", "Si", "Si", "Si", "C", "C", "C", "C", "C", "C", "C", "Si", "Si", "Si", "Si", "Si", "Si", "Sc", "Co", "Sc", "Sc", "Co", "Co", "Sc", "Sc", "Sc", "Co", "Co", "Co", "Co", "Co", "Co", "Co", "Co", "Co", "Sc", "Sc", "Sc", "Co", "Co", "Co", "Sc", "Sc", "Sc", "Co", "Co", "Co", "Co", "Co", "Co", "Co", "Co", "Co", "Sc", "Sc", "Sc", "Co", "Co", "Co", "Sc", "Sc", "Sc", "Co", "Co", "Co", "Co", "Co", "Co", "Co", "Co", "Co"], "cartesian_positions_angstrom": [[-7.452, 1.504, -13.718], [-4.37, -2.106, -13.693], [-2.995, 2.381, -13.697], [-3.387, 5.044, -13.194], [-4.978, 0.546, -13.216], [-6.438, -3.899, -13.134], [-0.894, 3.966, -12.774], [-2.427, -0.18, -12.55], [-5.467, 3.3, -12.263], [-2.251, 5.809, -11.316], [-7.654, 2.561, -11.13], [-6.036, 0.382, -11.137], [-5.433, -2.293, -11.085], [-3.123, 3.726, -11.079], [-2.963, -2.098, -11.038], [-1.549, 1.796, -10.995], [-1.158, 4.024, -9.909], [-1.799, -0.477, -9.817], [-4.446, -0.765, -9.818], [-3.409, 1.815, -9.785], [-4.763, 4.244, -9.651], [-6.07, 1.982, -9.638], [-5.987, -3.775, -9.627], [-1.482, 4.393, -7.987], [-1.56, -0.834, -7.926], [-4.593, -0.88, -7.897], [-3.138, 1.791, -7.865], [-4.625, 4.428, -7.808], [-6.134, -3.582, -7.793], [-6.166, 1.776, -7.791], [-3.046, 5.334, -7.355], [-6.144, -0.024, -7.271], [-1.559, 2.65, -7.271], [-3.093, 0.018, -7.228], [-4.608, -2.644, -7.216], [-0.019, -0.018, -7.194], [-4.631, 2.664, -7.162], [-4.613, -2.656, -5.333], [-6.153, -0.01, -5.363], [-3.078, 0.002, -5.341], [-4.619, 2.665, -5.301], [-0.009, -0.006, -5.321], [-1.546, 2.664, -5.365], [-3.06, 5.333, -5.408], [-6.157, -3.549, -4.718], [-1.539, 4.44, -4.734], [-4.617, -0.884, -4.714], [-6.159, 1.766, -4.71], [-1.542, -0.897, -4.721], [-3.074, 1.776, -4.71], [-4.603, 4.451, -4.724], [-6.153, -3.553, -2.831], [-1.538, 4.441, -2.831], [-4.615, -0.888, -2.831], [-6.153, 1.776, -2.831], [-1.538, -0.888, -2.831], [-3.077, 1.776, -2.831], [-4.615, 4.441, -2.831], [-1.538, 0.888, -2.204], [-3.077, 3.553, -2.204], [-6.153, -1.776, -2.204], [-1.538, 6.217, -2.204], [-3.077, -1.776, -2.204], [-4.615, 0.888, -2.204], [-6.153, 3.553, -2.204], [-1.538, 0.888, -0.317], [-3.077, 3.553, -0.317], [-6.153, -1.776, -0.317], [-1.538, 6.217, -0.317], [-3.077, -1.776, -0.317], [-4.615, 0.888, -0.317], [-6.153, 3.553, -0.317], [-4.615, -2.664, 0.314], [-6.153, 0.0, 0.314], [-3.077, 0.0, 0.314], [-4.615, 2.664, 0.314], [0.0, 0.0, 0.314], [-1.538, 2.664, 0.314], [-3.077, 5.329, 0.314], [-4.615, -2.664, 2.206], [-6.153, 0.0, 2.206], [-3.077, 0.0, 2.206], [-4.615, 2.664, 2.206], [0.0, 0.0, 2.206], [-1.538, 2.664, 2.206], [-3.077, 5.329, 2.206], [-1.538, 0.888, 2.831], [-3.077, 3.553, 2.831], [-6.153, -1.776, 2.831], [-1.538, 6.217, 2.831], [-3.077, -1.776, 2.831], [-4.615, 0.888, 2.831], [-6.153, 3.553, 2.831], [-1.535, 0.892, 4.717], [-3.082, 3.559, 4.723], [-6.159, -1.774, 4.718], [-1.537, 6.218, 4.713], [-3.08, -1.779, 4.718], [-4.611, 0.88, 4.715], [-6.149, 3.556, 4.724], [-6.149, -3.546, 5.354], [-1.544, 4.446, 5.352], [-4.619, -0.9, 5.354], [-6.144, 1.772, 5.337], [-1.54, -0.89, 5.336], [-3.078, 1.78, 5.343], [-4.616, 4.447, 5.374], [-1.543, -0.886, 7.208], [-3.083, 1.785, 7.214], [-6.135, 1.767, 7.213], [-6.151, -3.545, 7.242], [-1.547, 4.451, 7.247], [-4.622, -0.912, 7.249], [-4.611, 4.455, 7.282], [-7.684, 2.657, 7.796], [-6.147, -0.004, 7.842], [-3.084, 0.013, 7.838], [-1.556, 2.663, 7.879], [-4.608, 2.668, 7.901], [-3.071, 5.353, 7.905], [-4.621, -2.687, 7.955], [-1.545, 7.963, 9.648], [-3.106, -0.058, 9.662], [-1.521, 2.699, 9.72], [-4.702, 2.72, 9.736], [-6.123, 0.001, 9.745], [-3.033, 5.372, 9.853], [-4.642, -2.718, 9.94], [-1.578, -0.749, 10.309], [-6.165, 1.788, 10.325], [-4.57, -0.877, 10.339], [-1.475, 4.402, 10.359], [-6.325, -3.67, 10.42], [-4.533, 4.388, 10.549], [-3.14, 1.769, 10.9], [-5.988, -0.012, 11.895], [-4.892, -2.734, 12.42], [-2.269, 6.014, 12.488], [-0.859, 0.785, 12.616], [-4.104, 4.278, 12.825], [-3.203, -0.516, 13.184], [-5.874, 2.378, 13.196], [-1.521, 3.292, 13.213], [-6.076, -3.681, 14.645], [-6.867, 0.318, 14.669], [-0.711, -0.54, 14.661], [-3.761, 2.98, 14.715], [-2.247, 1.242, 14.692], [-5.346, -1.406, 14.694], [-3.773, -3.184, 14.733], [-3.053, 5.208, 14.757], [-4.597, 0.792, 14.824], [-1.482, 3.447, 16.189], [-3.004, -0.989, 16.164], [-6.107, 2.587, 16.173], [-5.089, -2.728, 16.675], [-1.958, 6.116, 16.677], [-3.528, 1.656, 16.712], [-4.045, 4.34, 17.212], [-5.586, -0.094, 17.225], [-0.965, 0.791, 17.194], [-4.043, -1.869, 18.674], [-7.12, 1.689, 18.681], [-2.503, 2.574, 18.684], [-4.814, -4.087, 18.664], [-1.736, 4.793, 18.685], [-3.269, 0.349, 18.682], [-6.354, -2.313, 18.687], [-1.734, -1.426, 18.67], [-4.811, 2.133, 18.686], [-4.046, 4.354, 20.168], [-5.58, -0.088, 20.165], [-0.97, 0.796, 20.16], [-1.478, 3.461, 20.673], [-3.016, -0.984, 20.658], [-6.091, 2.584, 20.664], [-5.08, -2.758, 21.165], [-1.987, 6.126, 21.169], [-3.53, 1.697, 21.165], [-6.625, -0.978, 22.678], [-1.989, -0.103, 22.634], [-5.089, 3.474, 22.702], [-1.233, 2.139, 22.69], [-2.774, -2.327, 22.636], [-5.833, 1.26, 22.658], [-2.748, 3.918, 22.687], [-4.313, -0.536, 22.625], [-5.832, -4.976, 22.654]]}, "structure_relaxed_in_r2scan": {"lattice_angstrom": [[-1.538, 7.993, 0.0], [-6.153, -5.329, 0.0], [-2.079, -5.108, 38.349]], "species": ["Sc", "Sc", "Sc", "Co", "Co", "Co", "Sc", "Sc", "Sc", "Si", "Co", "Co", "Co", "Co", "Co", "Co", "Si", "Si", "Si", "Si", "Si", "Si", "Si", "C", "C", "C", "C", "C", "C", "C", "Si", "Si", "Si", "Si", "Si", "Si", "Si", "C", "C", "C", "C", "C", "C", "C", "Si", "Si", "Si", "Si", "Si", "Si", "Si", "C", "C", "C", "C", "C", "C", "C", "Si", "Si", "Si", "Si", "Si", "Si", "Si", "C", "C", "C", "C", "C", "C", "C", "Si", "Si", "Si", "Si", "Si", "Si", "Si", "C", "C", "C", "C", "C", "C", "C", "Si", "Si", "Si", "Si", "Si", "Si", "Si", "C", "C", "C", "C", "C", "C", "C", "Si", "Si", "Si", "Si", "Si", "Si", "Si", "C", "C", "C", "C", "C", "C", "C", "Si", "Si", "Si", "Si", "Si", "Si", "Si", "C", "C", "C", "C", "C", "C", "C", "Si", "Si", "Si", "Si", "Si", "Si", "Sc", "Co", "Sc", "Sc", "Co", "Co", "Sc", "Sc", "Sc", "Co", "Co", "Co", "Co", "Co", "Co", "Co", "Co", "Co", "Sc", "Sc", "Sc", "Co", "Co", "Co", "Sc", "Sc", "Sc", "Co", "Co", "Co", "Co", "Co", "Co", "Co", "Co", "Co", "Sc", "Sc", "Sc", "Co", "Co", "Co", "Sc", "Sc", "Sc", "Co", "Co", "Co", "Co", "Co", "Co", "Co", "Co", "Co"], "cartesian_positions_angstrom": [[-7.564, 1.462, -13.709], [-4.486, -2.162, -13.739], [-3.179, 2.341, -13.751], [-3.535, 4.996, -13.218], [-5.085, 0.43, -13.211], [-6.517, -3.938, -13.11], [-1.04, 3.936, -12.824], [-2.565, -0.166, -12.45], [-5.586, 3.284, -12.146], [-2.41, 5.738, -11.353], [-7.802, 2.476, -11.083], [-6.198, 0.393, -11.174], [-5.408, -2.093, -11.108], [-3.166, 3.597, -11.089], [-3.123, -2.166, -11.029], [-1.505, 1.869, -11.074], [-1.21, 4.07, -9.925], [-1.841, -0.568, -9.767], [-4.474, -0.555, -9.79], [-3.278, 1.72, -9.726], [-4.745, 4.137, -9.636], [-6.143, 1.976, -9.65], [-5.922, -3.73, -9.71], [-1.485, 4.402, -7.99], [-1.568, -0.846, -7.899], [-4.597, -0.858, -7.887], [-3.104, 1.784, -7.828], [-4.622, 4.413, -7.816], [-6.122, -3.57, -7.846], [-6.166, 1.782, -7.799], [-3.048, 5.321, -7.345], [-6.146, -0.016, -7.263], [-1.534, 2.659, -7.27], [-3.092, 0.014, -7.192], [-4.606, -2.64, -7.238], [-0.012, 0.002, -7.211], [-4.621, 2.655, -7.158], [-4.61, -2.655, -5.345], [-6.155, -0.006, -5.356], [-3.075, 0.002, -5.318], [-4.617, 2.662, -5.299], [-0.008, 0.001, -5.33], [-1.535, 2.666, -5.362], [-3.059, 5.33, -5.404], [-6.152, -3.546, -4.72], [-1.536, 4.442, -4.73], [-4.617, -0.886, -4.712], [-6.16, 1.77, -4.71], [-1.535, -0.897, -4.719], [-3.067, 1.78, -4.707], [-4.603, 4.451, -4.725], [-6.153, -3.553, -2.831], [-1.538, 4.441, -2.831], [-4.615, -0.888, -2.831], [-6.153, 1.776, -2.831], [-1.538, -0.888, -2.831], [-3.077, 1.776, -2.831], [-4.615, 4.441, -2.831], [-1.538, 0.888, -2.204], [-3.077, 3.553, -2.204], [-6.153, -1.776, -2.204], [-1.538, 6.217, -2.204], [-3.077, -1.776, -2.204], [-4.615, 0.888, -2.204], [-6.153, 3.553, -2.204], [-1.538, 0.888, -0.317], [-3.077, 3.553, -0.317], [-6.153, -1.776, -0.317], [-1.538, 6.217, -0.317], [-3.077, -1.776, -0.317], [-4.615, 0.888, -0.317], [-6.153, 3.553, -0.317], [-4.615, -2.664, 0.314], [-6.153, 0.0, 0.314], [-3.077, 0.0, 0.314], [-4.615, 2.664, 0.314], [0.0, 0.0, 0.314], [-1.538, 2.664, 0.314], [-3.077, 5.329, 0.314], [-4.615, -2.664, 2.206], [-6.153, 0.0, 2.206], [-3.077, 0.0, 2.206], [-4.615, 2.664, 2.206], [0.0, 0.0, 2.206], [-1.538, 2.664, 2.206], [-3.077, 5.329, 2.206], [-1.538, 0.888, 2.831], [-3.077, 3.553, 2.831], [-6.153, -1.776, 2.831], [-1.538, 6.217, 2.831], [-3.077, -1.776, 2.831], [-4.615, 0.888, 2.831], [-6.153, 3.553, 2.831], [-1.536, 0.887, 4.716], [-3.079, 3.558, 4.719], [-6.158, -1.779, 4.715], [-1.537, 6.217, 4.708], [-3.081, -1.777, 4.713], [-4.611, 0.883, 4.712], [-6.146, 3.557, 4.722], [-6.148, -3.551, 5.348], [-1.541, 4.445, 5.344], [-4.62, -0.898, 5.342], [-6.147, 1.773, 5.332], [-1.539, -0.894, 5.333], [-3.077, 1.78, 5.341], [-4.611, 4.45, 5.365], [-1.54, -0.892, 7.207], [-3.085, 1.783, 7.213], [-6.143, 1.771, 7.207], [-6.144, -3.548, 7.237], [-1.537, 4.445, 7.236], [-4.621, -0.913, 7.233], [-4.606, 4.456, 7.274], [-7.689, 2.656, 7.806], [-6.142, -0.001, 7.829], [-3.084, 0.006, 7.822], [-1.55, 2.658, 7.862], [-4.617, 2.669, 7.883], [-3.059, 5.345, 7.898], [-4.615, -2.683, 7.936], [-1.558, 7.952, 9.667], [-3.102, -0.071, 9.646], [-1.492, 2.685, 9.702], [-4.722, 2.727, 9.721], [-6.122, 0.003, 9.723], [-3.019, 5.348, 9.852], [-4.627, -2.712, 9.93], [-1.591, -0.776, 10.311], [-6.175, 1.778, 10.335], [-4.572, -0.869, 10.324], [-1.451, 4.386, 10.35], [-6.295, -3.668, 10.399], [-4.53, 4.388, 10.528], [-3.152, 1.779, 10.81], [-5.947, -0.027, 11.931], [-4.866, -2.709, 12.383], [-2.271, 5.976, 12.448], [-0.802, 0.808, 12.637], [-4.099, 4.26, 12.88], [-3.18, -0.438, 13.14], [-5.828, 2.35, 13.2], [-1.539, 3.252, 13.213], [-6.064, -3.699, 14.781], [-6.861, 0.305, 14.739], [-0.684, -0.552, 14.786], [-3.756, 2.99, 14.867], [-2.214, 1.24, 14.847], [-5.346, -1.419, 14.76], [-3.794, -3.17, 14.854], [-3.032, 5.245, 14.87], [-4.582, 0.78, 14.896], [-1.463, 3.473, 16.299], [-3.03, -0.938, 16.272], [-6.081, 2.565, 16.314], [-5.076, -2.757, 16.866], [-1.99, 6.143, 16.882], [-3.517, 1.718, 16.924], [-4.041, 4.377, 17.437], [-5.576, -0.078, 17.42], [-0.962, 0.8, 17.428], [-4.058, -1.844, 18.924], [-7.125, 1.705, 18.94], [-2.514, 2.6, 18.954], [-4.834, -4.063, 18.944], [-1.748, 4.816, 18.938], [-3.281, 0.378, 18.934], [-6.362, -2.289, 18.922], [-1.746, -1.407, 18.937], [-4.83, 2.156, 18.963], [-4.076, 4.379, 20.452], [-5.597, -0.068, 20.433], [-1.005, 0.82, 20.438], [-1.51, 3.485, 21.006], [-3.039, -0.96, 20.976], [-6.13, 2.604, 21.013], [-5.108, -2.731, 21.551], [-1.997, 6.13, 21.561], [-3.565, 1.732, 21.581], [-6.631, -0.985, 23.096], [-2.015, -0.12, 23.024], [-5.102, 3.47, 23.127], [-1.262, 2.119, 23.052], [-2.796, -2.341, 23.053], [-5.846, 1.254, 23.09], [-2.792, 3.899, 23.143], [-4.33, -0.54, 23.024], [-5.877, -4.983, 23.093]]}}, {"contact_face": "(111)", "contact_strains_percent": [-5.3, -5.3], "area_angstrom2": 73.8, "formula": "C72Co60Sc32Si81", "electron_barrier_eV": 1.04, "hole_barrier_eV": 1.87, "interface_energy_J_per_m2": 1.23, "rough_electron_barrier_at_the_opposite_face_eV": 1.43, "k_mesh": [4, 4, 1], "largest_force_eV_per_angstrom": 0.15, "relaxation_settled": true, "thickest_mixed_layer_angstrom": 1.9, "contact_atoms": 92, "contact_atoms_over_3.6_angstrom_from_the_semiconductors": 63, "structure_from_the_learned_potential": {"lattice_angstrom": [[9.23, 0.0, 0.0], [-4.615, 7.993, 0.0], [-3.256, -1.821, 38.016]], "species": ["Sc", "Sc", "Sc", "Sc", "Co", "Co", "Co", "Co", "Sc", "Sc", "Sc", "Sc", "Si", "Co", "Co", "Si", "Co", "Co", "Co", "Co", "Co", "Co", "Si", "Si", "Si", "Si", "Si", "Si", "Si", "Sc", "C", "C", "C", "C", "C", "C", "C", "C", "C", "Si", "Si", "Si", "Si", "Si", "Si", "Si", "Si", "Si", "C", "C", "C", "C", "C", "C", "C", "C", "C", "Si", "Si", "Si", "Si", "Si", "Si", "Si", "Si", "Si", "C", "C", "C", "C", "C", "C", "C", "C", "C", "Si", "Si", "Si", "Si", "Si", "Si", "Si", "Si", "Si", "C", "C", "C", "C", "C", "C", "C", "C", "C", "Si", "Si", "Si", "Si", "Si", "Si", "Si", "Si", "Si", "C", "C", "C", "C", "C", "C", "C", "C", "C", "Si", "Si", "Si", "Si", "Si", "Si", "Si", "Si", "Si", "C", "C", "C", "C", "C", "C", "C", "C", "C", "Si", "Si", "Si", "Si", "Si", "Si", "Si", "Si", "Si", "C", "C", "C", "C", "C", "C", "C", "C", "C", "Si", "Si", "Si", "Si", "Si", "Si", "Si", "Si", "Si", "C", "C", "C", "C", "C", "C", "C", "C", "C", "Si", "Si", "Si", "Si", "Si", "Si", "Si", "Si", "Si", "Co", "Sc", "Sc", "Sc", "Co", "Co", "Sc", "Sc", "Sc", "Co", "Sc", "Co", "Co", "Co", "Co", "Co", "Co", "Co", "Co", "Co", "Co", "Co", "Co", "Sc", "Sc", "Sc", "Sc", "Co", "Co", "Co", "Co", "Sc", "Sc", "Sc", "Sc", "Co", "Co", "Co", "Co", "Co", "Co", "Co", "Co", "Co", "Co", "Co", "Co", "Sc", "Sc", "Sc", "Sc", "Co", "Co", "Co", "Co", "Sc", "Sc", "Sc", "Sc", "Co", "Co", "Co", "Co", "Co", "Co", "Co", "Co", "Co", "Co", "Co", "Co"], "cartesian_positions_angstrom": [[-0.693, 2.244, -13.874], [3.914, 2.248, -13.849], [1.655, 6.114, -13.727], [-2.998, 6.222, -13.715], [1.653, 0.862, -13.336], [3.914, 4.899, -13.27], [-0.669, 4.856, -13.228], [6.253, 0.911, -13.222], [-0.635, 7.558, -12.743], [6.236, 3.541, -12.723], [3.986, 7.673, -12.539], [1.577, 3.197, -12.227], [4.036, 3.833, -11.248], [2.681, 5.574, -11.265], [0.482, 5.552, -11.212], [-0.861, 3.798, -11.144], [1.552, 7.652, -11.162], [7.659, 1.709, -11.133], [4.559, 1.688, -11.136], [5.022, 5.839, -11.1], [-1.855, 5.845, -11.104], [2.087, 0.49, -11.048], [-0.388, 7.293, -9.938], [0.267, 1.515, -9.894], [3.357, 7.119, -9.82], [1.675, 4.294, -9.726], [2.904, 2.022, -9.712], [6.117, 1.3, -9.686], [-3.125, 6.989, -9.606], [6.145, 4.004, -9.452], [-0.072, 7.142, -7.972], [0.054, 1.756, -7.942], [3.111, 7.106, -7.911], [1.534, 4.457, -7.873], [6.151, 1.765, -7.882], [3.059, 1.82, -7.841], [-1.594, 4.42, -7.826], [4.668, 4.426, -7.797], [-3.081, 7.095, -7.76], [-0.068, 5.333, -7.34], [-1.496, 2.66, -7.285], [3.133, 5.31, -7.283], [1.521, 7.946, -7.287], [3.065, 0.03, -7.229], [4.602, 2.684, -7.213], [1.525, 2.684, -7.222], [0.001, 0.01, -7.219], [-3.074, 5.322, -7.112], [-0.005, 0.006, -5.335], [7.698, 2.644, -5.367], [6.155, 5.333, -5.26], [-1.538, 8.004, -5.341], [1.529, 2.67, -5.338], [-0.004, 5.341, -5.39], [1.532, 7.976, -5.381], [4.62, 2.65, -5.327], [3.076, 5.331, -5.361], [3.073, 7.098, -4.726], [6.159, 1.762, -4.73], [4.607, 4.437, -4.714], [-3.076, 7.115, -4.703], [-0.003, 1.776, -4.712], [-1.524, 4.433, -4.729], [-0.005, 7.098, -4.729], [3.075, 1.78, -4.712], [1.531, 4.458, -4.734], [3.077, 7.105, -2.831], [6.153, 1.776, -2.831], [4.615, 4.441, -2.831], [-3.077, 7.105, -2.831], [0.0, 1.776, -2.831], [-1.538, 4.441, -2.831], [0.0, 7.105, -2.831], [3.077, 1.776, -2.831], [1.538, 4.441, -2.831], [1.538, 6.217, -2.204], [4.615, 0.888, -2.204], [3.077, 3.553, -2.204], [4.615, 6.217, -2.204], [7.692, 0.888, -2.204], [6.153, 3.553, -2.204], [-1.538, 6.217, -2.204], [1.538, 0.888, -2.204], [0.0, 3.553, -2.204], [1.538, 6.217, -0.317], [4.615, 0.888, -0.317], [3.077, 3.553, -0.317], [4.615, 6.217, -0.317], [7.692, 0.888, -0.317], [6.153, 3.553, -0.317], [-1.538, 6.217, -0.317], [1.538, 0.888, -0.317], [0.0, 3.553, -0.317], [0.0, 0.0, 0.314], [7.692, 2.664, 0.314], [6.153, 5.329, 0.314], [-1.538, 7.993, 0.314], [1.538, 2.664, 0.314], [0.0, 5.329, 0.314], [1.538, 7.993, 0.314], [4.615, 2.664, 0.314], [3.077, 5.329, 0.314], [0.0, 0.0, 2.206], [7.692, 2.664, 2.206], [6.153, 5.329, 2.206], [-1.538, 7.993, 2.206], [1.538, 2.664, 2.206], [0.0, 5.329, 2.206], [1.538, 7.993, 2.206], [4.615, 2.664, 2.206], [3.077, 5.329, 2.206], [1.538, 6.217, 2.831], [4.615, 0.888, 2.831], [3.077, 3.553, 2.831], [4.615, 6.217, 2.831], [7.692, 0.888, 2.831], [6.153, 3.553, 2.831], [-1.538, 6.217, 2.831], [1.538, 0.888, 2.831], [0.0, 3.553, 2.831], [1.546, 6.222, 4.726], [4.622, 0.886, 4.713], [3.077, 3.561, 4.713], [4.609, 6.221, 4.729], [7.692, 0.882, 4.729], [6.146, 3.549, 4.727], [-1.542, 6.22, 4.725], [1.538, 0.889, 4.716], [0.001, 3.549, 4.725], [3.079, 7.107, 5.382], [6.154, 1.768, 5.353], [4.608, 4.447, 5.353], [-3.087, 7.11, 5.351], [-0.001, 1.766, 5.351], [-1.542, 4.439, 5.338], [0.006, 7.104, 5.343], [3.084, 1.782, 5.312], [1.54, 4.448, 5.343], [3.097, 1.79, 7.179], [-1.549, 4.436, 7.223], [0.006, 7.1, 7.233], [1.536, 4.451, 7.233], [0.002, 1.762, 7.245], [-3.09, 7.116, 7.244], [6.156, 1.762, 7.256], [4.603, 4.453, 7.256], [3.081, 7.109, 7.312], [1.557, 2.658, 7.796], [3.079, 0.022, 7.796], [4.619, 2.668, 7.835], [-0.019, 5.32, 7.851], [-1.529, 2.666, 7.856], [-3.072, 5.339, 7.856], [1.528, 7.978, 7.922], [3.057, 5.33, 7.922], [-4.608, 7.999, 7.963], [3.083, 0.059, 9.639], [1.591, 2.645, 9.64], [4.641, 2.683, 9.726], [-0.062, 5.295, 9.752], [-1.517, 2.668, 9.751], [-3.064, 5.351, 9.752], [1.498, 7.961, 9.863], [3.028, 5.314, 9.864], [0.027, 0.019, 9.934], [6.183, 1.79, 10.319], [4.642, 4.462, 10.319], [1.423, 4.336, 10.371], [-0.152, 7.06, 10.372], [3.1, 1.791, 10.396], [-2.928, 7.105, 10.428], [0.072, 1.909, 10.428], [-1.581, 4.417, 10.489], [3.052, 7.093, 10.624], [4.801, 2.773, 11.835], [2.983, 4.661, 12.483], [5.528, 0.25, 12.483], [0.421, 0.245, 12.502], [-1.693, 7.192, 12.561], [0.763, 2.934, 12.564], [0.052, 5.358, 12.808], [5.909, 5.295, 12.854], [7.534, 2.469, 12.856], [2.999, 7.056, 12.913], [2.972, 1.717, 13.317], [-0.477, 7.691, 14.679], [1.806, 3.735, 14.68], [5.303, 1.743, 14.682], [4.16, 3.721, 14.69], [-2.799, 7.689, 14.706], [0.646, 1.723, 14.706], [-0.471, 3.711, 14.72], [-1.637, 5.728, 14.72], [1.84, 7.716, 14.805], [2.988, 5.728, 14.805], [6.412, 3.706, 14.813], [4.12, 7.71, 14.848], [5.288, 5.731, 16.119], [7.605, 1.717, 16.118], [0.68, 5.724, 16.082], [2.975, 1.719, 16.233], [5.269, 0.431, 16.722], [3.006, 4.351, 16.725], [0.701, 0.406, 16.756], [-1.625, 4.392, 16.717], [2.976, 7.049, 17.285], [5.298, 3.062, 17.283], [-1.623, 7.04, 17.256], [0.669, 3.071, 17.256], [6.446, 1.064, 18.735], [4.142, 5.054, 18.742], [1.834, 1.061, 18.757], [-0.472, 5.059, 18.733], [0.674, 7.053, 18.726], [2.984, 3.057, 18.759], [-3.933, 7.05, 18.745], [-1.628, 3.056, 18.744], [4.135, 1.06, 18.758], [1.829, 5.055, 18.734], [-0.478, 1.062, 18.744], [-2.783, 5.056, 18.745], [2.984, 7.049, 20.231], [5.297, 3.067, 20.246], [-1.63, 7.043, 20.235], [0.674, 3.07, 20.234], [2.989, 1.73, 20.759], [0.671, 5.725, 20.755], [7.596, 1.731, 20.749], [5.3, 5.714, 20.762], [5.29, 0.394, 21.245], [2.982, 4.391, 21.296], [0.678, 0.398, 21.25], [-1.624, 4.388, 21.311], [4.128, 2.406, 22.773], [1.824, 6.39, 22.757], [-0.484, 2.389, 22.777], [-2.776, 6.39, 22.784], [2.976, 0.402, 22.751], [0.684, 4.407, 22.786], [7.598, 0.407, 22.755], [5.294, 4.387, 22.788], [1.837, 2.405, 22.772], [-0.476, 6.388, 22.826], [6.453, 2.383, 22.805], [4.14, 6.386, 22.742]]}, "structure_relaxed_in_r2scan": {"lattice_angstrom": [[9.23, 0.0, 0.0], [-4.615, 7.993, 0.0], [-3.187, -1.811, 38.695]], "species": ["Sc", "Sc", "Sc", "Sc", "Co", "Co", "Co", "Co", "Sc", "Sc", "Sc", "Sc", "Si", "Co", "Co", "Si", "Co", "Co", "Co", "Co", "Co", "Co", "Si", "Si", "Si", "Si", "Si", "Si", "Si", "Sc", "C", "C", "C", "C", "C", "C", "C", "C", "C", "Si", "Si", "Si", "Si", "Si", "Si", "Si", "Si", "Si", "C", "C", "C", "C", "C", "C", "C", "C", "C", "Si", "Si", "Si", "Si", "Si", "Si", "Si", "Si", "Si", "C", "C", "C", "C", "C", "C", "C", "C", "C", "Si", "Si", "Si", "Si", "Si", "Si", "Si", "Si", "Si", "C", "C", "C", "C", "C", "C", "C", "C", "C", "Si", "Si", "Si", "Si", "Si", "Si", "Si", "Si", "Si", "C", "C", "C", "C", "C", "C", "C", "C", "C", "Si", "Si", "Si", "Si", "Si", "Si", "Si", "Si", "Si", "C", "C", "C", "C", "C", "C", "C", "C", "C", "Si", "Si", "Si", "Si", "Si", "Si", "Si", "Si", "Si", "C", "C", "C", "C", "C", "C", "C", "C", "C", "Si", "Si", "Si", "Si", "Si", "Si", "Si", "Si", "Si", "C", "C", "C", "C", "C", "C", "C", "C", "C", "Si", "Si", "Si", "Si", "Si", "Si", "Si", "Si", "Si", "Co", "Sc", "Sc", "Sc", "Co", "Co", "Sc", "Sc", "Sc", "Co", "Sc", "Co", "Co", "Co", "Co", "Co", "Co", "Co", "Co", "Co", "Co", "Co", "Co", "Sc", "Sc", "Sc", "Sc", "Co", "Co", "Co", "Co", "Sc", "Sc", "Sc", "Sc", "Co", "Co", "Co", "Co", "Co", "Co", "Co", "Co", "Co", "Co", "Co", "Co", "Sc", "Sc", "Sc", "Sc", "Co", "Co", "Co", "Co", "Sc", "Sc", "Sc", "Sc", "Co", "Co", "Co", "Co", "Co", "Co", "Co", "Co", "Co", "Co", "Co", "Co"], "cartesian_positions_angstrom": [[-0.615, 2.215, -13.945], [3.876, 2.205, -13.922], [1.713, 5.941, -13.725], [-2.967, 6.149, -13.839], [1.689, 0.781, -13.378], [3.995, 4.82, -13.358], [-0.682, 4.795, -13.309], [6.303, 0.867, -13.266], [-0.566, 7.503, -12.736], [6.26, 3.42, -12.693], [4.033, 7.629, -12.532], [1.546, 2.993, -11.997], [4.029, 3.723, -11.336], [2.766, 5.551, -11.241], [0.492, 5.519, -11.214], [-0.857, 3.778, -11.16], [1.626, 7.621, -11.223], [7.834, 1.642, -11.154], [4.471, 1.577, -11.131], [5.093, 5.713, -11.159], [-1.882, 5.844, -11.131], [2.101, 0.392, -11.152], [-0.267, 7.276, -9.927], [0.295, 1.446, -9.801], [3.368, 7.167, -9.796], [1.671, 4.309, -9.705], [2.884, 1.968, -9.703], [6.162, 1.326, -9.793], [-3.253, 7.014, -9.601], [6.131, 3.963, -9.419], [-0.055, 7.143, -7.98], [0.063, 1.756, -7.898], [3.101, 7.115, -7.898], [1.54, 4.453, -7.863], [6.159, 1.782, -7.938], [3.051, 1.811, -7.842], [-1.587, 4.427, -7.827], [4.663, 4.431, -7.796], [-3.089, 7.089, -7.759], [-0.06, 5.336, -7.338], [-1.494, 2.664, -7.282], [3.129, 5.316, -7.278], [1.522, 7.975, -7.301], [3.066, 0.019, -7.236], [4.602, 2.682, -7.228], [1.534, 2.683, -7.198], [-0.001, 0.007, -7.191], [-3.071, 5.321, -7.117], [-0.006, 0.0, -5.32], [7.701, 2.644, -5.361], [6.156, 5.334, -5.265], [-1.539, 7.996, -5.343], [1.532, 2.675, -5.321], [-0.001, 5.342, -5.392], [1.535, 7.984, -5.388], [4.619, 2.648, -5.332], [3.078, 5.335, -5.362], [3.07, 7.099, -4.724], [6.16, 1.764, -4.731], [4.608, 4.438, -4.716], [-3.076, 7.111, -4.7], [-0.002, 1.774, -4.708], [-1.524, 4.436, -4.73], [0.0, 7.1, -4.734], [3.077, 1.774, -4.714], [1.534, 4.462, -4.732], [3.077, 7.105, -2.831], [6.153, 1.776, -2.831], [4.615, 4.441, -2.831], [-3.077, 7.105, -2.831], [0.0, 1.776, -2.831], [-1.538, 4.441, -2.831], [0.0, 7.105, -2.831], [3.077, 1.776, -2.831], [1.538, 4.441, -2.831], [1.538, 6.217, -2.204], [4.615, 0.888, -2.204], [3.077, 3.553, -2.204], [4.615, 6.217, -2.204], [7.692, 0.888, -2.204], [6.153, 3.553, -2.204], [-1.538, 6.217, -2.204], [1.538, 0.888, -2.204], [0.0, 3.553, -2.204], [1.538, 6.217, -0.317], [4.615, 0.888, -0.317], [3.077, 3.553, -0.317], [4.615, 6.217, -0.317], [7.692, 0.888, -0.317], [6.153, 3.553, -0.317], [-1.538, 6.217, -0.317], [1.538, 0.888, -0.317], [0.0, 3.553, -0.317], [0.0, 0.0, 0.314], [7.692, 2.664, 0.314], [6.153, 5.329, 0.314], [-1.538, 7.993, 0.314], [1.538, 2.664, 0.314], [0.0, 5.329, 0.314], [1.538, 7.993, 0.314], [4.615, 2.664, 0.314], [3.077, 5.329, 0.314], [0.0, 0.0, 2.206], [7.692, 2.664, 2.206], [6.153, 5.329, 2.206], [-1.538, 7.993, 2.206], [1.538, 2.664, 2.206], [0.0, 5.329, 2.206], [1.538, 7.993, 2.206], [4.615, 2.664, 2.206], [3.077, 5.329, 2.206], [1.538, 6.217, 2.831], [4.615, 0.888, 2.831], [3.077, 3.553, 2.831], [4.615, 6.217, 2.831], [7.692, 0.888, 2.831], [6.153, 3.553, 2.831], [-1.538, 6.217, 2.831], [1.538, 0.888, 2.831], [0.0, 3.553, 2.831], [1.544, 6.22, 4.728], [4.617, 0.887, 4.716], [3.077, 3.561, 4.715], [4.609, 6.221, 4.73], [7.694, 0.887, 4.728], [6.152, 3.552, 4.722], [-1.539, 6.221, 4.724], [1.538, 0.888, 4.717], [-0.001, 3.552, 4.721], [3.076, 7.11, 5.379], [6.154, 1.771, 5.347], [4.611, 4.445, 5.348], [-3.085, 7.11, 5.348], [0.0, 1.772, 5.347], [-1.54, 4.441, 5.335], [0.006, 7.107, 5.347], [3.08, 1.783, 5.319], [1.539, 4.444, 5.344], [3.082, 1.783, 7.188], [-1.545, 4.44, 7.213], [0.001, 7.109, 7.238], [1.544, 4.45, 7.234], [-0.002, 1.762, 7.237], [-3.088, 7.12, 7.242], [6.155, 1.764, 7.242], [4.596, 4.45, 7.246], [3.076, 7.108, 7.312], [1.548, 2.66, 7.812], [3.076, 0.022, 7.827], [4.611, 2.663, 7.829], [-0.014, 5.322, 7.843], [-1.534, 2.67, 7.843], [-3.076, 5.333, 7.839], [1.525, 7.99, 7.929], [3.062, 5.327, 7.935], [-4.612, 8.001, 7.95], [3.08, 0.042, 9.686], [1.571, 2.656, 9.669], [4.62, 2.672, 9.707], [-0.048, 5.297, 9.725], [-1.525, 2.681, 9.726], [-3.062, 5.329, 9.722], [1.507, 7.978, 9.872], [3.044, 5.308, 9.876], [0.014, 0.015, 9.915], [6.175, 1.826, 10.334], [4.663, 4.439, 10.34], [1.428, 4.371, 10.382], [-0.113, 7.043, 10.376], [3.09, 1.794, 10.448], [-2.974, 7.072, 10.389], [0.029, 1.89, 10.392], [-1.564, 4.43, 10.482], [3.055, 7.091, 10.634], [4.911, 2.837, 12.003], [3.034, 4.745, 12.466], [5.622, 0.265, 12.455], [0.417, 0.247, 12.468], [-1.611, 7.335, 12.5], [0.895, 2.952, 12.528], [0.135, 5.416, 12.935], [5.974, 5.303, 12.869], [7.573, 2.524, 12.865], [3.013, 7.077, 12.954], [3.043, 1.772, 13.419], [-0.444, 7.725, 14.815], [1.85, 3.749, 14.828], [5.357, 1.77, 14.785], [4.207, 3.763, 14.807], [-2.741, 7.715, 14.807], [0.696, 1.766, 14.805], [-0.426, 3.737, 14.846], [-1.59, 5.758, 14.856], [1.856, 7.753, 14.931], [3.023, 5.726, 14.931], [6.485, 3.745, 14.868], [4.178, 7.742, 14.929], [5.361, 5.711, 16.249], [7.635, 1.773, 16.239], [0.682, 5.713, 16.279], [3.032, 1.728, 16.418], [5.311, 0.402, 16.95], [3.016, 4.379, 16.948], [0.742, 0.411, 16.927], [-1.581, 4.403, 16.948], [3.022, 7.061, 17.471], [5.348, 3.078, 17.525], [-1.596, 7.032, 17.555], [0.695, 3.076, 17.533], [6.501, 1.046, 19.01], [4.193, 5.037, 19.025], [1.883, 1.043, 19.054], [-0.424, 5.049, 19.071], [0.726, 7.034, 19.051], [3.035, 3.043, 19.054], [-3.88, 7.038, 19.028], [-1.583, 3.044, 19.037], [4.191, 1.041, 19.056], [1.879, 5.042, 19.04], [-0.424, 1.046, 18.999], [-2.734, 5.041, 19.075], [3.057, 7.017, 20.506], [5.378, 3.03, 20.58], [-1.56, 6.993, 20.6], [0.721, 3.039, 20.569], [3.056, 1.685, 21.154], [0.743, 5.688, 21.183], [7.667, 1.685, 21.122], [5.367, 5.688, 21.163], [5.37, 0.352, 21.726], [3.05, 4.359, 21.742], [0.741, 0.362, 21.709], [-1.562, 4.35, 21.852], [4.214, 2.36, 23.266], [1.923, 6.34, 23.253], [-0.394, 2.334, 23.228], [-2.685, 6.34, 23.322], [3.067, 0.345, 23.273], [0.772, 4.348, 23.312], [7.685, 0.349, 23.22], [5.377, 4.336, 23.322], [1.925, 2.352, 23.247], [-0.396, 6.335, 23.344], [6.535, 2.342, 23.258], [4.237, 6.328, 23.206]]}}], "notes_on_the_results": {"notes": ["in 1 of its 2 cells the two crystals have mixed, so the interface isn't abrupt: the barrier there is that of the mixed layer found, and not of the contact's own crystal and face, and the interface energy includes the heat of that reaction, as far as this thin cell and short search let it go", "the search could add or remove atoms at the chemical potentials given, as if from a reservoir, and the interface energy includes what that gained; had the two crystals been their only source, with pure elements left over, the same cells would give 1.80 J/m², or less if those elements reacted in turn", "the learned potential has no spin; in r²SCAN the moments were started parallel, and some may have turned over; no other start was tried, though another order may lie lower, and the real crystal may be antiferromagnetic or nonmagnetic"]}, "run_times": ["structure search with the learned potential PET-MAD, 2 runs (188 to 245 atoms): 968 to 1,241 s each on 16 vCPUs (AMD EPYC, Intel Xeon).", "r²SCAN relaxation in our DFT code, 2 runs (188 to 245 atoms): 884 to 2,328 s each on 16 vCPUs (AMD EPYC).", "r²SCAN single point in our DFT code (188 atoms): 13,712 s on 16 vCPUs (AMD EPYC).", "r²SCAN single point in our DFT code (245 atoms): 603 s on 60 vCPUs (AMD EPYC).", "r²SCAN relaxation of the bulk contact, strained and unstrained, in our DFT code, 2 runs (6 atoms): 647 to 1,941 s each on 4 vCPUs (Intel Xeon)."]}